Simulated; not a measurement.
{"formula": "Ba2LaNbO6", "space_group": "I4/m", "property": "relaxed structure and formation energy", "method": {"name": "r²SCAN", "program": "dft", "known_error": "On oxides and halides in our tests, it missed measured formation enthalpies by 0.07 eV per atom and volumes by 1% on average. Its competing phases and elements may have used any of our builds. Put on one zero, their energies agreed within 0.13 meV per atom in nine of ten, but about one magnetic run in fifty ended in another state."}, "notes": ["A learned potential took the relaxation's first steps, and DFT finished it. No distortion of lower symmetry was looked for, except any that an order of spins or orbitals brings, so the crystal may be unstable against one.", "The hull is built from a list of measured and predicted phases of these elements, in the same method. Most of those were relaxed by a learned potential and then loosely by DFT, which in a few left the potential's cell as it was.", "In our tests the cohesive energies of 22 transition metals missed by 0.4 eV per atom on average, and a compound carries its elements' errors in proportion.", "A label such as O1 counts that element's sites, in the structure's order.", "The formation energy is relative to bcc Ba, double hcp La, bcc Nb and O₂ molecules.", "In a wide-gap oxide of Ti, V, Nb, Ta, Mo or W, the gap in r²SCAN is typically 0 to 15% below the measured edge of absorption, by our tests."], "structure": {"cell": {"a": 6.075, "c": 8.765}, "sites": [["Ba", "4d", 0, 0.5, 0.25], ["La", "2a", 0, 0, 0], ["Nb", "2b", 0, 0, 0.5], ["O", "4e", 0, 0, 0.271], ["O", "8h", 0.2201, 0.326, 0]], "relaxed_in": "r²SCAN", "before_relaxation": {"source": "a guess, made by putting other elements into another crystal's structure, and relaxing or resizing it with learned potentials", "space_group": "I4/m", "cell": {"a": 6.078, "c": 8.746}, "sites": [["Ba", "4d", 0, 0.5, 0.25], ["La", "2a", 0, 0, 0], ["Nb", "2b", 0, 0, 0.5], ["O", "4e", 0, 0, 0.271], ["O", "8h", 0.2206, 0.3251, 0]]}}, "values": {"formation_energy_eV_per_atom": -3.294, "energy_above_hull_meV_per_atom": 0, "cohesive_energy_eV_per_atom": 6.44, "band_gap_eV": 3.58, "gap_is_direct": false, "least_direct_gap_eV": 3.72, "density_g_per_cm3": 6.19, "volume_Å3_per_atom": 16.17, "magnetic_order": "none", "dimensions_of_bonding": 3, "is_polar": false, "nearest_neighbours_Å": {"Nb–O": 2.0, "La–O": 2.38, "Ba–O": 2.78}, "neighbours": {"Ba": "12 O (4 at 2.78, 4 at 3.04 and 4 at 3.41 Å) [distorted BaO₁₂ cuboctahedron]", "La": "6 O (2 at 2.38 and 4 at 2.39 Å) [LaO₆ octahedron]", "Nb": "6 O (4 at 2.00 and 2 at 2.01 Å) [NbO₆ octahedron]", "O1": "1 Nb at 2.01 Å, 1 La at 2.38 Å and 4 Ba at 3.04 Å", "O2": "1 Nb at 2.00 Å, 1 La at 2.39 Å and 4 Ba (2 at 2.78 and 2 at 3.41 Å)"}, "shortest_distances_of_other_pairs_Å": {"Ba–La": 3.75, "Ba–Nb": 3.75}, "lowest_mixture_of_other_formulas": [{"formula": "Ba4Nb2O9", "space_group": "P6_3/m", "share_of_atoms": 0.75, "formation_energy_eV_per_atom": -3.145, "structure_is_from": "the Materials Project"}, {"formula": "La2O3", "space_group": "P-3m1", "share_of_atoms": 0.25, "formation_energy_eV_per_atom": -3.683, "structure_is_from": "the Materials Project"}], "energy_above_that_mixture_meV_per_atom": -14}, "measured": ["Measured on Ba2LaNbO6 (C2/m): volume 15.61 Å³/atom (300 K, diffraction).", "Measured on Ba2LaNbO6 (C2/m): volume 16.10 Å³/atom (diffraction)."], "notes_on_the_results": {"notes": ["Through its 12 O, Ba shares faces with 6 Ba, 4 La and 4 Nb, and corners with 12 Ba. Through its 6 O, La shares faces with 8 Ba, and corners with 6 Nb. Through its 6 O, Nb shares faces with 8 Ba, and corners with 6 La.", "Another structure of this formula, a measured one (COD 1528503) in space group C2/m, lies 2 meV per atom below the crystal, which counts as a tie, and has nearly the same volume.", "The relaxed crystal is itself among the listed phases, one built by analogy with a form of Ba₂GdNbO₆.", "No moments survive from a start with parallel spins.", "The band gap is indirect, from a point near k = (0.23, 0.07, 1) to the zone-boundary point k = (0.5, 0.5, 0). The least direct gap lies at the zone-boundary point k = (0.5, 0.5, 0). Here k is in the reciprocal axes of the conventional cell."]}, "run_times": {"relaxation_and_ground_state": ["The learned potential PET-MAD, first guess at the structure, which DFT may not use (10 atoms): 11 s on 4 vCPUs (AMD EPYC).", "r²SCAN single point, 2 runs (10 atoms): 9 s (4×4×4 k-mesh, spin-polarised) and 15 s (6×6×6 k-mesh) on 4 vCPUs (AMD EPYC).", "r²SCAN relaxation (10 atoms, 4×4×4 k-mesh, 4 steps): 12 s on 4 vCPUs (AMD EPYC).", "r²SCAN single point with band energies, 3 runs (10 atoms, 4×4×4 k-mesh): from 6 s (bands at 15 k-points) to 10 s (bands at 63 k-points) on 4 vCPUs (AMD EPYC), summing to 24 s.", "Together these used 4.7 vCPU-minutes."]}}